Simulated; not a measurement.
{"formula": "NiZn2Al6", "space_group": "P-62m", "property": "Bader charges", "method": {"name": "r²SCAN, with Bader's analysis of the density", "program": "our DFT code", "known_error": "In our tests on over 100 crystals, our DFT code's and VASP's mean charges of an element differed by 0.01 e in the median, and by about 0.3 e at most, in perchlorates, where our DFT code's match a calculation with all the electrons."}, "notes": ["Sites are numbered by element in the order of the structure's list, and are given only where an element's atoms differ by 0.05 e or more.", "A Bader charge is not an oxidation state: in a salt it's usually smaller, and in an alloy it also counts how the atoms share the space.", "Our own script averages the atoms' charges, and gives any maximum of the density on a bond between two like atoms of a non-metal or metalloid to those atoms.", "Electrons between the atoms, as in an electride, count as an atom's unless the density has a maximum there."], "values": {"mean_charges_e": {"Ni": -3.7, "Zn": -1.66, "Al": 1.17}, "charges_of_unlike_sites_e": {"Al1": 0.99, "Al2": 1.35}, "mean_basin_volumes_Å3": {"Ni": 26.6, "Zn": 22.3, "Al": 10.6}}, "structure": {"cell": {"a": 6.887, "c": 3.289}, "sites": [["Ni", "1a", 0, 0, 0], ["Zn", "2d", "1/3", "2/3", 0.5], ["Al", "3f", 0.3701, 0, 0], ["Al", "3g", 0.7391, 0, 0.5]], "relaxed_in": "r²SCAN", "starting_structure": "a calculated one from the Alexandria database"}, "ground_state": {"method": "r²SCAN", "program": "our DFT code", "energy_above_hull_meV_per_atom": 52, "magnetic_order": "none"}, "run_times": {"this_property": ["Our DFT code, r²SCAN single point with Bader charges (9 atoms, 735 k-points): 36 s on 4 vCPUs (Intel Xeon)."]}}